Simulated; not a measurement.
{"formula": "CdZn3Se4", "space_group": "P-4m2", "property": "Seebeck coefficient against doping and temperature", "of": {"carriers": "holes"}, "method": {"name": "Boltzmann equation at a constant relaxation time, on HSE06's bands with spin–orbit coupling, as our own script fitted them to its levels and r²SCAN's", "program": "The DFT code and BoltzTraP2 26.3.1", "known_error": "In our only tests with gaps over 1 eV in r²SCAN, on three oxides and TiCoSb, whose gaps reach 2.2 eV, it fell short of all 14 measured coefficients, typically by a third. Our checks add no k-points between the lines that a note describes, so a value can occasionally be off by several times what they show, above all where many bands cross near an edge, as in a supercell."}, "notes": ["Each mass is that of one parabolic band with as many holes and the same conductivity or Seebeck coefficient.", "The values without an axis are for grains of all orientations side by side.", "While one sign of carrier conducts, the coefficient depends on how the relaxation time changes with energy, and not on its length. The second set of values has scattering in proportion to the density of states, which in doped crystals missed measurements by more, nearly always falling short, and sometimes had the wrong sign.", "The highest power factor is sought among the dopings of 10¹⁷ to 10²¹ per cm³ that give the coefficient the carriers' own sign, and leave the Fermi level within 0.5 eV of the gap.", "Doping only moves the Fermi level in the static crystal's bands, which is crude at 10²¹ per cm³. Phonon drag and polarons are left out, and whether the crystal can be so doped or so heated isn't calculated.", "The remaining notes are on the crystal's structure and ground state.", "The gap in r²SCAN+rVV10 is typically 20 to 30% too narrow, by our tests."], "structure": {"cell": {"a": 4.051, "c": 11.604}, "sites": [["Cd", "1a", 0, 0, 0], ["Zn", "1d", 0, 0, 0.5], ["Zn", "2f", 0.5, 0.5, 0.2616], ["Se", "2g", 0, 0.5, 0.1432], ["Se", "2g", 0, 0.5, 0.6192]], "relaxed_in": "r²SCAN+rVV10", "starting_structure": "a calculated one from the Alexandria database"}, "values": {"net_doping_per_cm3": [1e+18, 1e+19, 1e+20, 1e+21], "seebeck_coefficient_microvolt_per_K": {"300 K": [469, 284, 136, 37], "600 K": [598, 402, 218, 76], "900 K": [663, 465, 274, 114]}, "seebeck_coefficient_with_scattering_by_density_of_states_microvolt_per_K": {"300 K": [347, 169, 72, 23], "600 K": [491, 298, 135, 37], "900 K": [568, 372, 189, 59]}, "seebeck_coefficient_by_axis_microvolt_per_K": {"a": {"300 K": [461, 278, 136, 45], "600 K": [601, 405, 224, 86], "900 K": [672, 474, 283, 123]}, "c": {"300 K": [488, 298, 136, 13], "600 K": [591, 394, 204, 42], "900 K": [640, 442, 248, 81]}}, "conductivity_over_relaxation_time_1e18_per_ohm_m_s": {"300 K": [0.041, 0.39, 3.6, 27], "600 K": [0.035, 0.34, 3.3, 26], "900 K": [0.031, 0.31, 3.0, 24]}, "conductivity_over_relaxation_time_by_axis_1e18_per_ohm_m_s": {"a": {"300 K": [0.044, 0.42, 3.7, 31], "600 K": [0.037, 0.36, 3.5, 30], "900 K": [0.033, 0.33, 3.2, 29]}, "c": {"300 K": [0.035, 0.35, 3.4, 19], "600 K": [0.031, 0.31, 3.0, 17], "900 K": [0.026, 0.25, 2.4, 16]}}, "fermi_level_below_the_valence_band_top_eV": {"300 K": [-0.06, 0.0, 0.09, 0.28], "600 K": [-0.21, -0.09, 0.05, 0.27], "900 K": [-0.38, -0.2, -0.01, 0.25]}, "conductivity_mass_in_electron_masses": {"300 K": [0.69, 0.72, 0.78, 1.1], "600 K": [0.81, 0.82, 0.85, 1.1], "900 K": [0.92, 0.92, 0.95, 1.2]}, "seebeck_mass_in_electron_masses": {"300 K": [0.83, 0.89, 1.1, 1.2], "600 K": [1.1, 1.1, 1.2, 1.3], "900 K": [1.2, 1.2, 1.3, 1.4]}, "highest_power_factor_over_relaxation_time_1e10_W_per_m_K2_s": {"300 K": 6.9, "600 K": 19, "900 K": 32}, "doping_at_that_power_factor_per_cm3": {"300 K": 2e+20, "600 K": 3e+20, "900 K": 6e+20}, "seebeck_coefficient_at_that_power_factor_microvolt_per_K": {"300 K": 111, "600 K": 139, "900 K": 142}, "gap_of_these_bands_eV": 1.99}, "ground_state": {"method": "r²SCAN+rVV10", "program": "dft", "energy_above_hull_meV_per_atom": 10, "magnetic_order": "none"}, "notes_on_the_results": {"notes": ["The bands are r²SCAN's, corrected by a fit to HSE06's own levels at 40 k-points. Near the edges the fit misses a point that is left out of it by about 1 meV, on average.", "The bands have a gap of 1.99 eV, against a gap of 1.47 eV in r²SCAN with spin–orbit coupling.", "Within 0.3 eV of their top, the valence bands have maxima at Γ (one valley) and at Γ (one valley, 0.06 eV lower).", "The sums count the calculated bands' states within 1.2 eV of the band edges, with BoltzTraP2's limit on the Fermi function's argument (fd._FD_XMAX) set to 60. For the second set, our script finds the mean squared velocity at each energy in bins of 0.005 meV, on up to eight randomly shifted k-meshes.", "BoltzTraP2 interpolated the bands from 459 k-points that symmetry leaves distinct, and misses further points near the edges by about 1 meV. The crystal's lattice planes lie up to 11.6 Å apart, so each k-point near a band edge was put on a line of 16 across the zone, at right angles to those planes. As a check, the sums were repeated with lines of half as many, and with a Fourier series that is smoother from one line to the next, each time with other random shifts. That changes the given tables of Seebeck coefficients and conductivities by 3% or less, with a coefficient's size taken as at least 86 μV/K and at most 500."]}, "run_times": {"this_property": ["r²SCAN single point, 2 runs (8 atoms): 9 s (50 k-points) and 14 s (196 k-points) on 4 vCPUs (AMD EPYC).", "r²SCAN single point with band energies, 2 runs (8 atoms, 50 k-points): 7 s (bands at 3 k-points) and 16 s (bands at 58 k-points) on 4 vCPUs (AMD EPYC).", "r²SCAN+SOC single point with band energies, 6 runs (8 atoms, 50 k-points): from 16 s (bands at 30 k-points) to 34 s (bands at 117 k-points) on 16 vCPUs, summing to 2.7 min.", "r²SCAN+SOC single point with band energies, 2 runs (8 atoms, 50 k-points): 36 s (bands at 6 k-points) and 43 s (bands at 16 k-points) on 4 vCPUs (AMD EPYC).", "Gaussian-process model of a hybrid's correction to the bands, 3 runs: 1 to 2 s each on 4 vCPUs (AMD EPYC), summing to 5 s.", "HSE06+SOC single point with band energies, 2 runs (8 atoms, 16 k-points, light settings): 2.4 min (bands at 15 k-points) and 3.2 min (bands at 19 k-points) on 16 vCPUs (AMD EPYC).", "BoltzTraP2, band interpolation and Boltzmann transport, 3 runs (8 atoms, 12 bands): from 21 s to 29 s (both of those: 459 irreducible k-points) on 4 vCPUs (AMD EPYC), summing to 76 s.", "BoltzTraP2, band interpolation and search for valleys (8 atoms, 12 bands, 114 irreducible k-points): 10 s on 4 vCPUs (AMD EPYC).", "Together these used 2.5 vCPU-hours."]}}